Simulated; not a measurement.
{"formula": "Pr3AsS5Cl2", "space_group": "Cc", "property": "surface energy and band edges", "of": {"face": "(2 0 -1)", "terminations": ["Pr, with As (out of PrAs) at 0.23 Å, S at 0.66 Å, S2Cl (out of S2Cl2) at 1.23 Å and S at 1.86 Å beneath it as cut", "Cl (out of S2Cl2), with Pr (out of PrAs) at 1.02 Å and S at 1.65 Å beneath it as cut"]}, "method": {"name": "r²SCAN on a slab", "program": "our DFT code"}, "notes": ["The cut isn't flat, but goes round some atoms.", "The slab's two sides differ, so its energy and stress are their means, and any pair of numbers is in the order of the terminations.", "The slab is bare and stoichiometric. A learned potential (PET-OMat) chose its cut.", "The remaining notes are on the crystal's structure and ground state.", "Pr is calculated as trivalent, with its 4f electrons held in the core, so their moment and levels are left out. Its PAW file is pslibrary's, regenerated with an added f projector that was set by agreement with VASP.", "The gap in r²SCAN is usually too narrow, but the 4f levels that are left out, above all Pr's and Tb's, can really lie inside a wide gap, and make the real one narrower still."], "caution": "Some of these results are doubtful; see the notes after them.", "values": {"mean_surface_energy_J_per_m2": null, "ionisation_energy_eV": null, "electron_affinity_eV": null}, "structure": {"cell": {"a": 22.158, "b": 6.982, "c": 7.1, "beta": 98.95}, "sites": [["Pr", "4a", 0, 0.2025, 0], ["Pr", "4a", 0.1533, 0.208, 0.6494], ["Pr", "4a", 0.2997, 0.2105, 0.1339], ["As", "4a", 0.4536, 0.1902, 0.9435], ["S", "4a", 0.0304, 0.4235, 0.6646], ["S", "4a", 0.0736, 0.0546, 0.3287], ["S", "4a", 0.2295, 0.0553, 0.3947], ["S", "4a", 0.3864, 0.0499, 0.4705], ["S", "4a", 0.4187, 0.4164, 0.1294], ["Cl", "4a", 0.1606, 0.3925, 0.0153], ["Cl", "4a", 0.2845, 0.3993, 0.7682]], "relaxed_in": "r²SCAN", "starting_structure": "a calculated one from the Materials Project", "slab": {"atoms": 66, "thickness_A": 19.1, "surface_cell": {"a": 6.98, "b": 12.68, "gamma": 74.0}}}, "ground_state": {"method": "r²SCAN", "program": "our DFT code", "energy_above_hull_meV_per_atom": 0, "magnetic_order_without_4f_moments": "none"}, "notes_on_the_results": {"notes": ["As cut, the slab has an electric field inside, from a polar cut or from charge that passes between its sides, and it wasn't relaxed. Another termination of this face needn't have one. Such a field tilts a slab's levels, and makes its energy depend on its thickness. So its figures are unreliable, and none is given as a value.", "The cut breaks 9.4 Pr–S (2.81 to 3.13 Å), 2.3 Pr–Cl (2.92 to 2.96 Å) and 1.2 Pr–As (3.54 Å) bonds per nm², besides 1.2 Pr–Cl (3.78 Å) contacts, for the two new faces together."], "on_the_method": {"known_error": "None applies, since it gives no value."}}, "run_times": {"this_property": ["The learned potential PET-OMat, first guess at the structure, which DFT may not use (22 atoms): 10 s on 4 vCPUs (Intel Xeon).", "The learned potential PET-OMat, screening and relaxations of candidate slabs, 6 runs (at most 128 atoms): from 71 s (1 face) to 7.3 min (14 faces) on 16 vCPUs (AMD EPYC), summing to 17 min.", "Our DFT code, r²SCAN single point, 29 runs: from 22 s (44 atoms, 16 k-points) to 9.1 min (132 atoms, 20 k-points, cell with vacuum) on 16 vCPUs (AMD EPYC), summing to 54 min.", "Our DFT code, r²SCAN single point, 6 runs (22 atoms): from 23 s to 34 s (both of those: 24 k-points) on 4 vCPUs (AMD EPYC), summing to 2.8 min.", "Our DFT code, r²SCAN relaxation in a fixed cell, 4 runs (3 k-points, cell with vacuum): from 57 s (66 atoms, 6 steps) to 2.0 min (110 atoms, 9 steps) on 16 vCPUs (AMD EPYC), summing to 5.8 min.", "Our DFT code, r²SCAN single point with band energies, 2 runs (110 atoms, 3 k-points, bands at 11 k-points, cell with vacuum): 2.7 to 3.0 min each on 16 vCPUs (AMD EPYC).", "Our DFT code, r²SCAN single point with band energies, 2 runs (22 atoms, bands at 1 k-point): 19 s (15 k-points) and 21 s (25 k-points) on 4 vCPUs (AMD EPYC).", "Our DFT code, HSE06 single point with band energies (22 atoms, 25 k-points, bands at 3 k-points): 4.2 min on 32 vCPUs (AMD EPYC).", "Our DFT code, HSE06 single point, 2 runs (66 atoms, 2 k-points, cell with vacuum): 11 to 14 min each on 32 vCPUs (AMD EPYC).", "Together these used 38 vCPU-hours.", "These runs were for 12 cuts of its faces together."]}}